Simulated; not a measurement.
{"formula": "Nd4Ge3S12", "space_group": "R3c", "property": "orbital make-up of the electronic states", "method": {"name": "r²SCAN, with Löwdin's projections of the states", "program": "our DFT code", "known_error": "In our tests on 61 crystals, our DFT code and VASP agreed within 0.05 eV on a centre and 1 point on a share nine times in ten, but another choice of orbitals often changes a share by 10 to 60% of itself, and typically moves a centre by 0.1 eV, or by 0.3 for an early metal's d and 0.7 for a metal's p."}, "notes": ["Our DFT code projects the states on free atoms' orbitals, made orthogonal by Löwdin's method, and our own script averages over energy, so counts and shares are approximate.", "A shell's centre is the mean energy of the middle 80% of its filled states, over all its element's atoms, and its marks are the means around their 10% and 90% points. Its count includes its share of the bonds, so a formally empty shell has one too.", "Energies are from the valence-band top, and states are counted down to −17 eV. A shell may have gaps between its marks, so its centre is a mean and needn't be a level. Weight in a distant band can pull a mark far out, and the centre too.", "The shares of the highest filled and the lowest empty state are means over any states that are degenerate with them. Those within 0.3 eV can differ, since a flatter band nearby can outweigh that state.", "The rest of the states lies in shells that aren't named, such as most elements' outer s, or in no orbital, as between the atoms. Most metals' empty p shells aren't projected on, so their neighbours' counts and shares take in part of that weight.", "The d shell of Nd is wide enough to take in part of the neighbours' states, so its weight in the filled states can be too high.", "The remaining notes are on the crystal's structure and ground state.", "Nd is calculated as trivalent, with its 4f electrons held in the core, so their moment and levels are left out. Its PAW file is pslibrary's, regenerated with an added f projector that was set by agreement with VASP.", "The gap in r²SCAN is usually too narrow, but the 4f levels that are left out, above all Pr's and Tb's, can really lie inside a wide gap, and make the real one narrower still."], "values": {"filled_shells": {"Nd 5d": {"electrons_per_atom": 1.7, "centre_eV": null, "lower_mark_eV": null, "upper_mark_eV": -1.0}, "Ge 4s": {"electrons_per_atom": 1.2, "centre_eV": -9.91, "lower_mark_eV": -13.9, "upper_mark_eV": -6.4}, "Ge 4p": {"electrons_per_atom": 2.2, "centre_eV": null, "lower_mark_eV": null, "upper_mark_eV": -2.5}, "S 3p": {"electrons_per_atom": 4.6, "centre_eV": -2.15, "lower_mark_eV": -4.7, "upper_mark_eV": -0.5}}, "shares_within_0.3_eV_of_the_valence_band_top_percent": {"S 3p": 94, "Nd 5d": 3, "Ge 4p": 1, "the rest": 3}, "shares_within_0.3_eV_of_the_conduction_band_bottom_percent": {"Nd 5d": 44, "S 3p": 25, "Ge 4s": 17, "Ge 4p": 4, "the rest": 11}, "shares_of_the_highest_filled_state_percent": {"S 3p": 96, "Nd 5d": 2, "the rest": 2}, "shares_of_the_lowest_empty_state_percent": {"Nd 5d": 55, "S 3p": 18, "Ge 4s": 9, "Ge 4p": 6, "the rest": 12}}, "structure": {"cell": {"a": 19.434, "c": 7.998}, "sites": [["Nd", "6a", 0, 0, 0], ["Nd", "18b", 0.0051, 0.2334, 0.2116], ["Ge", "18b", 0.1466, 0.4675, 0.3268], ["S", "18b", 0.0635, 0.3933, 0.526], ["S", "18b", 0.0872, 0.2016, 0.5034], ["S", "18b", 0.1237, 0.0609, 0.25], ["S", "18b", 0.1527, 0.3792, 0.1643]], "relaxed_in": "r²SCAN", "starting_structure": "a calculated one from the Materials Project"}, "ground_state": {"method": "r²SCAN", "program": "our DFT code", "energy_above_hull_meV_per_atom": 0, "magnetic_order_without_4f_moments": "none"}, "notes_on_the_results": {"notes": ["Part of Nd 5d lies far down, among the s bands, which pull its lower mark down to −11.1 eV, and can pull its centre too, which comes out at −3.19 eV, so neither is given as a value.", "Part of Ge 4p lies far down, among the s bands, which pull its lower mark down to −12.3 eV, and can pull its centre too, which comes out at −6.30 eV, so neither is given as a value."]}, "run_times": {"this_property": ["Our DFT code, r²SCAN single point with density of states (38 atoms, 4×4×4 k-mesh, 8×8×8 k-mesh for the density of states): 4.0 min on 16 vCPUs (AMD EPYC)."]}}